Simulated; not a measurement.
{"formula": "C12H10N4O3", "space_group": "P-1", "property": "refractive index and optical absorption", "method": {"name": "r²SCAN+rVV10 by independent particles, moved to HSE06's gap, without excitons, local fields, phonons or spin–orbit coupling", "program": "dft", "known_error": "In our tests on three crystals of molecules or rare-gas atoms the refractive index was 6 to 9% too high, partly because their relaxed cells are denser than the measured ones."}, "notes": ["Local fields, which are strong in a molecule or a molecular ion, would lower the index most along its bonds, and can halve the birefringence, though they hardly changed a carbonate's.", "The onsets rest on HSE06's gap, which is too narrow in such crystals, and leave out excitons, which lower a real edge and so take back much of that error, or reverse it. In our two tests, that gap lay 0.3 and 0.4 eV above the measured edge of absorption.", "Coordinates of k are in the reciprocal axes of the conventional cell."], "caution": "The crystal's structure or ground state is in some doubt; see the notes after the results.", "values": {"refractive_index_at_long_wavelengths": 1.87, "electronic_permittivity": 3.49, "refractive_index_at_589_nm": 1.96, "refractive_index_at_589_nm_by_polarisation": {"nearly perpendicular to the bc plane": 1.56, "at 34° from b": 2.1, "at 42° from c": 2.17}, "birefringence_at_long_wavelengths": 0.521, "birefringence_at_589_nm": 0.611, "abbe_number": 9.8, "onset_of_direct_absorption_at_1_per_μm_eV": 2.86, "onset_above_band_gap_eV": 0.13, "onset_of_direct_absorption_at_10_per_μm_eV": 3.76, "direct_absorption_at_589_nm_per_μm": 0, "efficiency_of_an_ideal_solar_cell_0.5_μm_thick_by_direct_absorption_percent": 5.9}, "structure": {"cell": {"a": 6.68, "b": 7.893, "c": 11.266, "alpha": 80.47, "beta": 87.14, "gamma": 67.51}, "sites": [["C", "2i", 0.1469, 0.3146, 0.3843], ["C", "2i", 0.1741, 0.0389, 0.6893], ["C", "2i", 0.2062, 0.0668, 0.5647], ["C", "2i", 0.2312, 0.8586, 0.7478], ["C", "2i", 0.2514, 0.2267, 0.1861], ["C", "2i", 0.2552, 0.1002, 0.1096], ["C", "2i", 0.254, 0.1462, 0.9846], ["C", "2i", 0.2591, 0.3965, 0.1295], ["C", "2i", 0.2587, 0.3149, 0.9317], ["C", "2i", 0.2653, 0.4378, 0.0057], ["C", "2i", 0.3165, 0.7114, 0.6825], ["C", "2i", 0.3405, 0.7539, 0.5599], ["H", "2i", 0.0708, 0.3502, 0.556], ["H", "2i", 0.1025, 0.1575, 0.736], ["H", "2i", 0.2089, 0.8322, 0.8442], ["H", "2i", 0.2542, 0.044, 0.9317], ["H", "2i", 0.2575, 0.4972, 0.184], ["H", "2i", 0.257, 0.3498, 0.8346], ["H", "2i", 0.2726, 0.5704, 0.9671], ["H", "2i", 0.2816, 0.0493, 0.351], ["H", "2i", 0.3641, 0.5681, 0.7251], ["H", "2i", 0.4034, 0.6464, 0.5035], ["O", "2i", 0.0648, 0.484, 0.3498], ["O", "2i", 0.2029, 0.8342, 0.0901], ["O", "2i", 0.3449, 0.8417, 0.2568], ["N", "2i", 0.1464, 0.2472, 0.5048], ["N", "2i", 0.2383, 0.1857, 0.3097], ["N", "2i", 0.2668, 0.9145, 0.1554], ["N", "2i", 0.2882, 0.9274, 0.5019]], "relaxed_in": "r²SCAN+rVV10", "starting_structure": "a measured one from the Crystallography Open Database"}, "ground_state": {"method": "r²SCAN+rVV10", "program": "dft", "energy_above_hull_meV_per_atom": 306, "magnetic_order": "none"}, "notes_on_the_results": {"notes": ["Every transition is moved up by 0.76 eV, which makes the least direct gap 2.86 eV, as in HSE06. The band gap in HSE06 is 2.73 eV, and without phonons nothing is absorbed between the two.", "The transition across r²SCAN+rVV10's least direct gap, at a point near k = (0.33, 0.5, −0.13), is weak: its Kane energy 2|p|²/m is 0.19 eV, as a mean over polarisations. The first transition at that point whose mean Kane energy is 1 eV or more lies 1.85 eV higher.", "Some polarisation reaches 1 per μm at 2.86 eV, and at 4.60 eV all of them do, a spread of 1.74 eV. The first polarisation lies at 28° from c and the last at 24° from a, 81° apart.", "Up to 10 eV, the mean ε₂, smoothed by 0.1 eV, has peaks of 0.92 at 3.4 eV, 2.0 at 4.2 eV, 4.6 at 5.0 eV and 2.5 at 6.7 eV.", "Sunlight (AM1.5G) offers 3.7 mA/cm² above the band gap of 2.73 eV, of which a film 500 nm thick on a mirror, with no reflection at its front, absorbs 2.7 by direct transitions. With only the radiative loss of a perfect absorber with that gap, a film's efficiency would be 5.9%.", "The remaining notes are on the crystal's structure and ground state.", "In our tests on crystals of molecules, so narrow a gap in r²SCAN+rVV10 was typically 25 to 40% narrower than HSE06's, which may itself be too narrow."]}, "run_times": {"this_property": ["HSE06 single point with band energies (58 atoms, 18 k-points, bands at 7 k-points): 27 s on 32 vCPUs (Intel Xeon).", "r²SCAN+rVV10 single point with independent-particle optics (58 atoms, 40 k-points, 231 bands, k·p interpolation between the k-points): 31 s on 16 vCPUs (AMD EPYC).", "r²SCAN+rVV10 single point with independent-particle optics (58 atoms, 40 k-points, 1 k-point for the optics, 74 empty bands): 72 s on 16 vCPUs (Intel Xeon).", "Together these used 42 vCPU-minutes."]}}